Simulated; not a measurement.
{"reaction": "SnCp2 → SnCp + Cp", "what": "Loss of Cp from bis(cyclopentadienyl)tin as a radical, in the gas", "ligands": {"Cp": "cyclopentadienyl"}, "about": "Each species is calculated as one uncharged molecule in vacuum, in its lowest form found, whatever its form in a real solid, liquid or vapour. Molecules are chosen to fill series, and some have never been made.", "series": ["Loss of Cp from MCp2 as a radical, in the gas", "Loss of X from SnX2 as a radical, in the gas"], "method": {"program": "The DFT code, in Gaussian basis sets, with all electrons and scalar relativity (X2C).", "structures": "Shapes, conformers and spins were searched with the learned potential OrbMol-v2. The lowest few of each spin were then relaxed in PBE0-D3(BJ), which also gave the harmonic vibrations. That used x2c-TZVPPall on C and H, and the energies' basis on other atoms.", "energies": "Single points on those structures, each with a search for lower electronic states, in x2c-TZVPPall (quadruple zeta from K on) with added diffuse functions, and with no counterpoise correction. Open shells are unrestricted, and so is a singlet where that lowers it. Each species has the spin that is lowest in ωB97M-V, which is the main method. ωB97M(2) is a double hybrid.", "CCSD(T)": "On restricted Hartree–Fock orbitals, in x2c-TZVPPall, plus MP2's change on going to x2c-QZVPPall with added diffuse functions. Hf to Hg instead have cc-pwCVTZ-PP and cc-pwCVQZ-PP, with core potentials. The valence is correlated, with any shells just under it, and the rest is frozen. It isn't extrapolated to a complete basis.", "thermal_terms": "An ideal gas at 1 bar, of rigid rotors with PBE0-D3(BJ)'s unscaled harmonic vibrations. The entropy of modes under about 100 cm⁻¹ is damped by Grimme's formula. Only one conformer counts, so entropies and free energies of floppy molecules are rough. All the methods share these terms, and the spin–orbit shift.", "charges_and_bond_orders": "Intrinsic charges and spin populations come from the DFT code's own form of intrinsic atomic orbitals, and bond orders are Wiberg–Mayer indices in similar orbitals.", "spin_orbit_coupling": "Its shift is that of self-consistent two-component PBE0, in a triple-zeta basis with spin–orbit core potentials on heavy atoms. A light degenerate radical has its first-order lowering instead, and a free F, Cl or Br atom has its hydride's shift plus that lowering (an atom's from the DFT code's built-in PBE atom)."}, "check_against_measurements": "This reaction counts as unchecked, as the check had too few cases like it. On 36 measured main-group bond enthalpies (nearly all to H, halogens or alkyls, and none of them to Ga or In), ωB97M-V is off by a mean of 10 kJ/mol (3.1%), and passes the marks that were set beforehand.", "check_of_the_search": "Of 139 random reactions that were searched again, with 2.5 times the effort and other random starts, 0 of 263 species and 2 of 32 saddles came out over 4 kJ/mol lower. The largest fall in a barrier was 41 kJ/mol (13%). The reaction enthalpies moved by a mean of 0.1 kJ/mol (0.04%). That leaves out 1 whose repeat hadn't ended.", "products_less_reactants": {"enthalpy_at_298_K_kJ_per_mol": {"ωB97M-V": 268.3, "PBE0-D3(BJ)": 267.4, "r²SCAN-D4": 257.5, "ωB97M(2)": 284.1, "CCSD(T)": 277.7}, "agreement": "The 5 values agree on its sign. They span 27 kJ/mol, or 10% of ωB97M-V's.", "its_parts_kJ_per_mol": {"ωB97M-V electronic energy": 284.3, "spin–orbit shift": -4.2, "PBE0-D3(BJ) zero-point energy": -13.5, "heating to 298 K": 1.7}, "PBE0-D3(BJ)_entropy_at_298_K_J_per_mol_K": 186, "ωB97M-V_Gibbs_energy_at_1_bar_kJ_per_mol": {"298 K": 213, "500 K": 174, "700 K": 136}, "D3(BJ)_dispersion's_part_of_PBE0's_value_kJ_per_mol": 12.1}, "the_broken_bond_in_PBE0-D3(BJ)": {"ligand": "Cp", "binds": "by 3 of its 5 possible donor atoms", "distances_Å": {"Sn–C": [2.527, 2.596, 2.693, 2.809, 2.865]}, "sum_of_those_bonds'_orders": 0.97, "ligand's_intrinsic_charge_e": -0.38, "ligand's_Bader_charge_e": -0.51, "electronic_energy_to_part_the_unrelaxed_fragments_kJ_per_mol": 311, "their_relaxation_afterwards_kJ_per_mol": {"the rest": -10, "the ligand": -17}}, "ceilings_on_the_rate": {"method": "A rough ceiling, as no path was searched: the equilibrium constant, times the rate at which the two products would rejoin if every collision of hard spheres 5 Å across did so, and at most kT/h. A barrier to rejoining, a change of spin or the need to line up makes the real rate lower, perhaps by powers of ten. It's the forward rate alone, in the high-pressure limit, so a small molecule at a reactor's pressure can be far slower, and a surface far faster. The rates aren't checked against measurements, and an error of 10 kJ/mol changes one 8-fold at 300 °C. The methods share their entropies, whose error can be tenfold too, and isn't in the spread.", "200 °C": {"log10_of_the_rate_per_s": {"ωB97M-V": -10.1, "PBE0-D3(BJ)": -10.0, "r²SCAN-D4": -8.9, "ωB97M(2)": -11.8, "CCSD(T)": -11.1}, "spread_across_methods_in_powers_of_ten": 2.9, "in_ωB97M-V": {"set_by": "the products' parting", "ΔH_kJ_per_mol": 267, "log10_of_the_prefactor_of_exp(−ΔH/RT)_per_s": 19.4}}, "300 °C": {"log10_of_the_rate_per_s": {"ωB97M-V": -4.9, "PBE0-D3(BJ)": -4.8, "r²SCAN-D4": -3.9, "ωB97M(2)": -6.3, "CCSD(T)": -5.8}, "spread_across_methods_in_powers_of_ten": 2.4, "in_ωB97M-V": {"set_by": "the products' parting", "ΔH_kJ_per_mol": 266, "log10_of_the_prefactor_of_exp(−ΔH/RT)_per_s": 19.4}}, "400 °C": {"log10_of_the_rate_per_s": {"ωB97M-V": -1.3, "PBE0-D3(BJ)": -1.2, "r²SCAN-D4": -0.4, "ωB97M(2)": -2.5, "CCSD(T)": -2.0}, "spread_across_methods_in_powers_of_ten": 2.1, "in_ωB97M-V": {"set_by": "the products' parting", "ΔH_kJ_per_mol": 265, "log10_of_the_prefactor_of_exp(−ΔH/RT)_per_s": 19.3}}}, "species": [{"species": "SnCp2", "name": "bis(cyclopentadienyl)tin", "formula": "C10H10Sn", "spin": "singlet", "spins_tried": ["singlet", "triplet"], "starts_relaxed": {"by the learned potential": 38, "by DFT, until clearly higher": 3}, "in_PBE0-D3(BJ)": {"bonds_to_the_centre": [{"ligand": "Cp", "count": 1, "binds": "by 3 of its 5 possible donor atoms", "distances_Å": {"Sn–C": [2.527, 2.596, 2.693, 2.809, 2.865]}, "sum_of_those_bonds'_orders": 0.97, "ligand's_intrinsic_charge_e": -0.38}, {"ligand": "Cp", "count": 1, "binds": "by 4 of its 5 possible donor atoms", "distances_Å": {"Sn–C": [2.538, 2.573, 2.724, 2.785, 2.873]}, "sum_of_those_bonds'_orders": 0.97, "ligand's_intrinsic_charge_e": -0.38}], "angles_degrees": {"Cp–Sn–Cp": [123]}, "centre's_charge_e": {"intrinsic": 0.76, "Bader": 1.02}, "dipole_moment_D": 0.32, "highest_filled_level_eV": -6.2, "orbital_gap_eV": 5.34, "zero_point_energy_kJ_per_mol": 435.4, "entropy_at_298_K_J_per_mol_K": 437, "strongest_harmonic_infrared_bands_[cm⁻¹,km/mol]": [[183, 64], [252, 89], [781, 200], [797, 259], [806, 60]], "atoms_Å": "Sn 0.000 0.000 0.000; C 2.278 1.166 0.435; C 2.234 0.743 -0.918; C 2.437 -0.659 -0.936; C 2.620 -1.089 0.393; C 2.522 0.027 1.235; H 2.195 2.186 0.783; H 2.121 1.382 -1.782; H 2.474 -1.279 -1.819; H 2.783 -2.109 0.708; H 2.606 0.021 2.312; C -1.386 0.992 -1.928; C -1.237 2.005 -0.944; C -2.123 1.703 0.118; C -2.816 0.524 -0.211; C -2.367 0.084 -1.465; H -0.883 0.957 -2.883; H -0.606 2.878 -1.021; H -2.252 2.291 1.015; H -3.549 0.029 0.409; H -2.704 -0.798 -1.989"}}, {"species": "SnCp", "name": "(cyclopentadienyl)tin", "formula": "C5H5Sn", "spin": "doublet", "⟨S²⟩_in_ωB97M-V": 0.754, "spins_tried": ["doublet", "quartet"], "starts_relaxed": {"by the learned potential": 50, "by DFT, until clearly higher": 4}, "in_PBE0-D3(BJ)": {"bonds_to_the_centre": [{"ligand": "Cp", "count": 1, "binds": "by 3 of its 5 possible donor atoms", "distances_Å": {"Sn–C": [2.378, 2.587, 2.587, 3.0, 3.0]}, "sum_of_those_bonds'_orders": 1.3, "ligand's_intrinsic_charge_e": -0.28}], "centre's_charge_e": {"intrinsic": 0.28, "Bader": 0.44}, "centre's_intrinsic_spin_population": 0.94, "dipole_moment_D": 0.11, "highest_filled_level_eV": -4.01, "orbital_gap_eV": 2.14, "zero_point_energy_kJ_per_mol": 216.5, "entropy_at_298_K_J_per_mol_K": 337, "strongest_harmonic_infrared_bands_[cm⁻¹,km/mol]": [[286, 19], [768, 45], [800, 128], [1022, 11], [1036, 12]], "atoms_Å": "Sn 0.000 0.000 0.000; C -0.423 1.903 1.361; C 0.784 1.471 1.979; C 0.450 0.467 2.929; C -0.911 0.221 2.849; C -1.464 1.065 1.848; H -0.539 2.756 0.710; H 1.752 1.931 1.848; H 1.157 -0.061 3.550; H -1.455 -0.533 3.398; H -2.511 1.161 1.601"}}, {"species": "Cp", "name": "cyclopentadienyl radical", "formula": "C5H5", "smiles": "[CH]1C=CC=C1", "spin": "doublet", "⟨S²⟩_in_ωB97M-V": 0.767}], "run_times": ["search over shapes, conformers and spins, with the learned potential OrbMol-v2, 3 runs (10 to 21 atoms): 20 to 256 s each on 4 vCPUs (AMD EPYC).", "PBE0-D3(BJ) relaxations and vibrations, in the DFT code (21 atoms): 540 s on 8 vCPUs (AMD EPYC).", "single points in four functionals, with PBE0's charges and bond orders, in the DFT code (21 atoms): 164 s on 8 vCPUs (AMD EPYC).", "PBE0-D3(BJ) relaxations and vibrations, in the DFT code, 2 runs (10 to 11 atoms): 28 to 378 s each on 4 vCPUs (AMD EPYC).", "single points in four functionals, with PBE0's charges and bond orders, in the DFT code, 2 runs (10 to 11 atoms): 54 to 222 s each on 4 vCPUs (AMD EPYC).", "PBE0 single points without and with spin–orbit coupling, in the DFT code (21 atoms): 24 s on 8 vCPUs (AMD EPYC).", "CCSD(T) in a triple-zeta basis, and MP2 in a quadruple-zeta one, in the DFT code (21 atoms): 22 s on one H200.", "PBE0 single points without and with spin–orbit coupling, in the DFT code, 2 runs (10 to 11 atoms): 14 to 86 s each on 4 vCPUs (AMD EPYC).", "CCSD(T) in a triple-zeta basis, and MP2 in a quadruple-zeta one, in the DFT code (11 atoms): 344 s on 16 vCPUs (AMD EPYC).", "CCSD(T) in a triple-zeta basis, and MP2 in a quadruple-zeta one, in the DFT code (10 atoms): 66 s on 8 vCPUs (AMD EPYC).", "PBE0-D3(BJ) single points of the two unrelaxed fragments, in the DFT code (11 atoms): 21 s on 8 vCPUs (AMD EPYC)."]}